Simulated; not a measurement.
{"formula": "RbIrF5", "space_group": "C2/c", "property": "band gap", "method": {"name": "HSE06, without phonons or spin–orbit coupling", "program": "The DFT code (and the DFT code for the ground state's spin–orbit coupling)", "known_error": "In our one test on a magnet of a 4d or 5d metal HSE06's gap was about 2 eV wider than the measured one, and in 44 magnetic insulators of 3d metals it missed by 0.7 eV on average."}, "notes": ["Whether the gap is direct is judged in the zone of the magnetic cell, which is twice as large as the crystal's primitive cell and folds its bands.", "Spin–orbit coupling, which is left out, may change this gap.", "An atomic sphere holds only a third to three quarters of a 4d or 5d ion's spin.", "The remaining notes are on the crystal's structure and ground state.", "The magnetic orders were compared without spin–orbit coupling, which is strong on Ir, and can change which is lowest.", "r²SCAN can choose the wrong magnetic order, or give one to a crystal that really has none."], "structure": {"cell": {"a": 7.877, "b": 7.886, "c": 7.488, "beta": 93.87}, "sites": [["Rb", "4e", 0, 0.4656, 0.25], ["Ir", "4a", 0, 0, 0], ["F", "4e", 0, 0.0933, 0.25], ["F", "8f", 0.0652, 0.2265, 0.5675], ["F", "8f", 0.2356, 0.0583, 0.9906]], "relaxed_in": "r²SCAN", "starting_structure": "a calculated one from the Alexandria database"}, "values": {"band_gap_eV": 2.49, "gap_type": "direct", "least_direct_gap_eV": 2.49, "band_gap_with_spin_orbit_eV": null, "sizes_of_the_largest_moments_within_atomic_spheres_μB": {"Ir": 0.52}}, "ground_state": {"method": "r²SCAN", "program": "The DFT code, and the DFT code for spin–orbit coupling, in r²SCAN's locally collinear form", "energy_above_hull_meV_per_atom": 13, "band_gap_eV": 0.89, "band_gap_with_spin_orbit_eV": 0.84, "magnetic_order": "antiferromagnetic"}, "notes_on_the_results": {"notes": ["HSE06 with spin–orbit coupling isn't set up here for magnets. The change that the coupling makes in r²SCAN would leave a gap of 2.45 eV, but what it does to this partly filled shell there needn't hold in HSE06.", "The remaining notes are on the crystal's structure and ground state.", "The crystal lies 13 meV per atom above another structure of this formula, one built by analogy in space group P2_12_12_1.", "The two runs' gaps are 0.87 eV with the coupling and 0.91 eV without it, and the gap that is given adds that change to the ground state's own. With the coupling, single spins ended up to 20° from their starting order and axis, so its changes include that.", "With spin–orbit coupling, Ir's spin density can point many ways within each atom, and r²SCAN has no unique form for that. The run with it takes the locally collinear form, which follows the spin's direction at each point. The gap and Ir's spin can depend strongly on that choice, and on the code. The projected form, which is the DFT code's default and takes only the spin along one axis, tends to give narrower gaps, and the multicollinear form wider ones. None is known to be the most accurate."]}, "run_times": {"this_property": ["HSE06 single point with band energies (28 atoms, 3×3×3 k-mesh, bands at 7 k-points, spin-polarised): 2.1 min on 16 vCPUs (Intel Xeon)."]}}